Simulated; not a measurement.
{"formula": "SrAg2Sn2", "space_group": "I4/mmm", "property": "surface energy and work function", "of": {"face": "(1 0 1)", "termination": "half a plane of Sr, with Ag at 1.09 Å beneath it as cut"}, "method": {"name": "r²SCAN on a slab", "program": "dft", "known_error": "In our r²SCAN tests, work functions were 0.2 eV too low on average and up to 0.7 (37 faces of 16 crystals), and five elements' mean surface energies within 21% of measurement; compounds' are untested."}, "notes": ["The surface stress is rough: in our test on one face of a metal, it went from 0.8 to 1.9 N/m with the mesh and the thickness.", "The cut leaves half of one plane on each side, and a face that ends in a whole plane can have very different values.", "The cut breaks 13.6 Sr–Ag (3.74 Å), 13.6 Sr–Sn (3.61 Å), 6.8 Ag–Ag (3.32 Å) and 6.8 Ag–Sn (2.78 Å) bonds per nm², for the two new faces together.", "The slab is bare and stoichiometric. A learned potential (PET-OMat) chose its cut and starting positions, from which r²SCAN relaxed it. A reconstruction may have been missed, and no other thickness was tried.", "The values leave out spin–orbit coupling."], "values": {"surface_energy_J_per_m2": 0.72, "work_function_eV": 3.28, "tensile_surface_stress_averaged_over_directions_N_per_m": 0.3, "outer_atoms_move_out_from_slab_middle_A": {"Sr": -0.49}}, "structure": {"cell": {"a": 4.697, "c": 11.631}, "sites": [["Sr", "2a", 0, 0, 0], ["Ag", "4d", 0, 0.5, 0.25], ["Sn", "4e", 0, 0, 0.3787]], "relaxed_in": "r²SCAN", "starting_structure": "a measured one from the Crystallography Open Database", "slab": {"atoms": 40, "thickness_A": 17.4, "surface_cell": {"a": 4.7, "b": 12.54, "gamma": 90.0}}}, "ground_state": {"method": "r²SCAN", "program": "dft", "energy_above_hull_meV_per_atom": 0, "magnetic_order": "none"}, "notes_on_the_results": {"notes": ["Another cut of this face gives 0.77 J/m², as the mean of its two sides."]}, "run_times": {"this_property": ["The learned potential PET-OMat, first guess at the structure, which DFT may not use (5 atoms): 10 s on 4 vCPUs (AMD EPYC).", "The learned potential PET-OMat, screening and relaxations of candidate slabs, 3 runs (at most 112 atoms): from 56 s (1 face) to 3.6 min (13 faces) on 16 vCPUs, summing to 5.5 min.", "r²SCAN relaxation in a fixed cell, 6 runs (cell with vacuum): from 43 s (30 atoms, 36 k-points, 5 steps) to 82 s (40 atoms, 24 k-points, 7 steps) on 16 vCPUs (AMD EPYC), summing to 6.5 min.", "r²SCAN single point, 10 runs: from 23 s (10 atoms, 972 k-points) to 98 s (20 atoms, 144 k-points, cell with vacuum) on 16 vCPUs (AMD EPYC), summing to 9.2 min.", "r²SCAN single point, 2 runs (5 atoms): 61 s (2,160 k-points) and 87 s (1,584 k-points) on 4 vCPUs (AMD EPYC).", "Together these used 5.8 vCPU-hours.", "These runs were for 6 cuts of its faces together."]}}